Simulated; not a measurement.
{"formula": "Ni12GeB5", "space_group": "Immm", "property": "Bader charges", "method": {"name": "r²SCAN, with Bader's analysis of the density", "program": "our DFT code", "known_error": "In our tests on over 100 crystals, our DFT code's and VASP's mean charges of an element differed by 0.01 e in the median, and by about 0.3 e at most, in perchlorates, where our DFT code's match a calculation with all the electrons."}, "notes": ["Sites are numbered by element in the order of the structure's list, and are given only where an element's atoms differ by 0.05 e or more.", "A Bader charge is not an oxidation state: in a salt it's usually smaller, and in an alloy it also counts how the atoms share the space.", "Our own script averages the atoms' charges, and gives any maximum of the density on a bond between two like atoms of a non-metal or metalloid to those atoms.", "Electrons between the atoms, as in an electride, count as an atom's unless the density has a maximum there."], "structure": {"cell": {"a": 6.628, "b": 6.667, "c": 7.478}, "sites": [["Ni", "8l", 0, 0.1855, 0.2724], ["Ni", "8m", 0.3138, 0, 0.1744], ["Ni", "8n", 0.2158, 0.3175, 0], ["Ge", "2a", 0, 0, 0], ["B", "2c", 0.5, 0.5, 0], ["B", "4h", 0, 0.3459, 0.5], ["B", "4j", 0.5, 0, 0.3809]], "relaxed_in": "r²SCAN", "starting_structure": "a calculated one from the Alexandria database"}, "values": {"mean_charges_e": {"Ni": 0.08, "Ge": 0.01, "B": -0.19}, "charges_of_unlike_sites_e": {"Ni1": 0.03, "Ni2": 0.06, "Ni3": 0.14, "B1": -0.11, "B2": -0.17, "B3": -0.24}, "mean_basin_volumes_Å3": {"Ni": 9.9, "Ge": 12.3, "B": 6.8}}, "ground_state": {"method": "r²SCAN", "program": "our DFT code", "energy_above_hull_meV_per_atom": 35, "magnetic_order": "none"}, "run_times": {"this_property": ["Our DFT code, r²SCAN single point with Bader charges (18 atoms, 8×8×8 k-mesh): 26 s on 16 vCPUs (AMD EPYC)."]}}